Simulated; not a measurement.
{"step": "CHCHCH2O* → CCHCH2O* + H*", "face": "Co(0001)", "about": "Part of a network of reactions for the thermal atomic layer deposition of Co on itself. The slab was cut from the crystal at rev-vdW-DF2's lattice (a = 2.478, c = 4.003 Å), and is 6.0 Å thick, with its lowest 50% of atoms held. It's a magnet in rev-vdW-DF2, with up to 1.7 μB on an atom, and the learned potentials that proposed its structures take no spin. In rev-vdW-DF2's tests of this slab with Cl, CO and an adatom, a finer k-mesh than the energies' moved an energy of adsorption by up to 0.02 eV (1.2%), a wider cell (where the site was the same) by 0.01 eV (0.7%), and more held layers by 0.02 eV (0.9%), where the percentages are of those energies' mean size. r²SCAN+rVV10 makes the clean slab a stronger magnet than rev-vdW-DF2 does (1.80 μB an atom against 1.67), and can stand apart on it: counted from CH₄ and H₂, it puts a C atom 0.67 eV higher, against at most 0.13 on the pure metals without spin.", "method": "Plane-wave PAW DFT in our DFT code. rev-vdW-DF2 made the structures and vibrations, from starts that learned potentials proposed, and r²SCAN+rVV10, optB88-vdW and RPBE are single points on those structures. optB88-vdW is close kin to rev-vdW-DF2, so their agreement shows little, and RPBE has no dispersion, so it binds large fragments too weakly. A star marks what is adsorbed. Each fragment is alone in its cell on a clean face, where a film that grows is crowded and rough. Energies are electronic, with no zero-point energy unless they say so. The slab is Co64, with its lowest 32 atoms held, in a cell of 0.85 nm² by 22.5 Å, with a dipole correction. Its k-mesh is 2×2 shifted for structures and 3×3 shifted for energies, which are extrapolated from a Gaussian smearing of 0.2 eV. Each energy had a search for lower electronic states. rev-vdW-DF2's also tested for a magnet, and the other methods have spin only where it found one. Wavenumbers are with the slab held still, so by the reduced mass the stretch of a bond to one of its atoms is too low, by up to about half where that atom is much the lighter. Reactants and products are each at their lowest found, and apart, from runs that aren't among those timed here. Atoms count as bonded within 1.22 times the sum of their covalent radii plus 0.1 Å, and hollows of different stacking aren't told apart.", "search": "The learned potential PET-MAD began 18 scans and 40 guesses with the bonds half made, and refined the lowest, which it also tried at 24 other places. Another learned potential climbed from 32 copies of the lowest tops. DFT tried 4 of the lowest paths, and a lower one may exist. Moves between sites and conformers are taken to be faster than the step. One calculator jumped between all these structures, which is the likely cause of any warning on its trajectory's energy.", "known_errors": ["Against 15 barriers of small molecules on Ru, Rh, Ir and NiAl, derived from measurements (three are those of functionals that match molecular beams, one of them RPBE), the mean absolute error was 0.41 eV (46% of the mean size) in rev-vdW-DF2, 0.50 (55%) in r²SCAN+rVV10, 0.35 (39%) in optB88-vdW and 0.16 (18%) in RPBE. On average rev-vdW-DF2 put the 7 from the gas 0.56 eV (77%) too low, the 5 splittings on the surface 0.29 eV (31%) too low and the 3 recombinations 0.28 eV (22%) too high. In rev-vdW-DF2, 29 differences between them of over 0.2 eV (0.87 on average) were 58% off, and 86% had the right sign. So rev-vdW-DF2 missed our pass mark (0.2 eV and 25%, with differences under 50% off and 85% right in sign). RPBE met it. Trends between faces are barely tested. No measured case had a halogen, a precursor or a large ligand, or was on Mo or a silicide.", "A random 162 steps were searched again on PET-MAD alone, about three times as hard and from another seed. In rev-vdW-DF2 its top was over 0.1 eV lower (about 14% of a typical barrier) in 24, and that much higher in 11. Only 10 of the lower ones were converged saddles that lead to the products, and those were at most 0.5 eV lower.", "As a test of the program alone, VASP made r²SCAN+rVV10 single points on the same structures for 1099 steps of smaller fragments without spin. Its barriers differed from our DFT code's by a mean 0.004 eV (0.6% of their mean size), and by at most 0.03."], "outcome": "The top is a saddle that was converged on DFT's forces, with a negative curvature along its mode. DFT relaxations from its two sides gave the structures before and after it. Those could stop at 0.05 eV/Å, so either may be a shelf and no true minimum.", "top_above_the_reactants_eV": {"rev-vdW-DF2": 0.26, "r²SCAN+rVV10": 0.24, "optB88-vdW": 0.3, "RPBE": 0.35, "range": "0.11 eV, 38% of their mean size (0.06 eV without RPBE)"}, "reaction_energy_eV": {"rev-vdW-DF2": -0.29, "r²SCAN+rVV10": -0.37, "optB88-vdW": -0.27, "RPBE": -0.22, "range": "0.15 eV, 52% of their mean size (0.10 eV without RPBE)", "signs": "agree"}, "rates": {"about": "By transition-state theory, at kT/h over the highest in free energy of the top and the two sides, with no tunnelling, diffusion or count of equivalent paths. Where two fragments meet, a constant is per site, and is to be multiplied by both coverages. The adsorbate's atoms vibrate harmonically on a rigid slab, with imaginary modes and those under 50 cm⁻¹ raised to that, which understates the entropy of what is loosely bound.", "°C": [200, 300, 400], "forward": {"rev-vdW-DF2_zero_point_change_to_the_top_eV": -0.11, "rev-vdW-DF2_prefactor_over_the_top_at_300_°C_per_s": "1.1e+13", "log10_rate_constant_per_s": {"rev-vdW-DF2": [11.4, 11.7, 12.0], "r²SCAN+rVV10": [11.6, 11.9, 12.1], "optB88-vdW": [10.9, 11.4, 11.7], "RPBE": [10.4, 11.0, 11.3], "range": [1.2, 0.9, 0.8], "range_without_RPBE": [0.7, 0.5, 0.4]}}, "backward": {"rev-vdW-DF2_zero_point_change_to_the_top_eV": -0.03, "rev-vdW-DF2_prefactor_over_the_top_at_300_°C_per_s": "1.4e+13", "log10_rate_constant_per_s": {"rev-vdW-DF2": [7.6, 8.6, 9.3], "r²SCAN+rVV10": [6.9, 8.1, 8.9], "optB88-vdW": [7.3, 8.4, 9.2], "RPBE": [7.3, 8.4, 9.2], "range": [0.7, 0.5, 0.4], "range_without_RPBE": [0.7, 0.5, 0.4]}}}, "in_rev-vdW-DF2": {"apart": {"CHCHCH2O*": "C to 3 Co; H to 1 Co; C to 1 Co; O to 2 Co", "CCHCH2O*": "C to 3 Co; C to 1 Co; O to 3 Co", "H*": "H to 3 Co"}, "along_the_path": {"before": {"eV_against_the_top_on_the_structures_mesh": -0.18, "parting_C1–H2_Å": 1.17, "bonded": "C to 3 Co; H to 1 Co; C to 1 Co; O to 3 Co"}, "top": {"eV_against_the_top_on_the_structures_mesh": 0.0, "parting_C1–H2_Å": 1.58, "bonded": "C to 3 Co; H to 1 Co; C to 1 Co; O to 3 Co"}, "after": {"eV_against_the_top_on_the_structures_mesh": -0.54, "parting_C1–H2_Å": 2.77, "bonded": "C to 3 Co; H to 3 Co; C to 1 Co; O to 3 Co"}}, "at_the_top": {"bonds_to_the_slab_Å": {"C1–Co(s)": [1.79, 1.92, 1.97], "H2–Co(s)": [1.52], "C3–Co(s)": [2.27], "O8–Co(s)": [1.96, 2.01, 2.05]}, "own_bonds_Å": {"C1–C3": 1.39, "C3–H4": 1.09, "C3–C5": 1.51, "C5–H6": 1.1, "C5–H7": 1.11, "C5–O8": 1.45}, "bader_charge_e": -1.08, "bader_charges_e": {"C1": -0.48, "H2": -0.04, "C3": -0.09, "H4": 0.06, "C5": 0.47, "H6": 0.03, "H7": 0.03, "O8": -1.06}, "work_function_eV": {"clean": 5.21, "with_it": 4.39}, "d_band_centre_of_the_bonded_atoms_when_clean_eV": -1.39, "moment_of_the_cell_μB": {"clean": 106.89, "with_it": 105.01}, "largest_move_of_a_slab_atom_Å": 0.12, "wavenumbers_cm-1": "742i 130 204 241 279 286 342 364 486 509 680 750 884 964 978 1158 1171 1281 1402 1430 1863 2890 2962 3040", "structure_Å": "C1 0.00 0.00 1.25; H2 1.46 -0.55 1.53; C3 -0.46 0.87 2.24; H4 0.21 1.35 2.96; C5 -1.91 0.69 2.60; H6 -2.39 1.61 2.98; H7 -2.02 -0.11 3.36; O8 -2.60 0.25 1.40; Co(s) -1.38 -0.67 0.10; Co(s) 1.16 -0.64 0.04; Co(s) -0.15 1.60 0.11; Co(s) -3.90 -0.62 0.08; Co(s) -2.66 1.61 0.00"}}, "run_times": ["a search for a fragment's poses with the learned potential PET-MAD (72 atoms): 394 s on 16 vCPUs (AMD EPYC).", "a search for a step's saddles with the learned potential PET-MAD (72 atoms): 1,041 s on 16 vCPUs (AMD EPYC).", "rev-vdW-DF2 search for a saddle and its ends in our DFT code, with the learned potential PET-MAD choosing the steps, 2 runs (72 atoms): 1,011 to 1,346 s each on 16 vCPUs (AMD EPYC, Intel Xeon).", "rev-vdW-DF2 relaxation of a slab in our DFT code (64 atoms): 82 s on 16 vCPUs (Intel Xeon).", "rev-vdW-DF2 single point on a slab in our DFT code, with a search for lower electronic states, 3 runs (64 to 72 atoms): 138 to 357 s each on 16 vCPUs (Intel Xeon).", "r²SCAN+rVV10 single point on a slab in our DFT code, with a search for lower electronic states, 2 runs (64 to 72 atoms): 241 to 790 s each on 16 vCPUs (AMD EPYC, Intel Xeon).", "optB88-vdW single point on a slab in our DFT code, with a search for lower electronic states, 2 runs (64 to 72 atoms): 232 to 277 s each on 16 vCPUs (Intel Xeon).", "RPBE single point on a slab in our DFT code, with a search for lower electronic states, 2 runs (64 to 72 atoms): 107 to 124 s each on 16 vCPUs (AMD EPYC).", "searches for saddles and their ends with a learned potential, and not DFT (72 atoms): 14 s on one shared H100.", "rev-vdW-DF2 force constants of an adsorbate by finite differences in our DFT code, 2 runs (72 atoms): 490 s each on 16 vCPUs (AMD EPYC)."]}